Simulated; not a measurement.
{"formula": "Ag2SiSe3", "space_group": "P2_1/c", "property": "spin–orbit splittings at the band edges", "method": {"name": "r²SCAN with spin–orbit coupling", "program": "dft", "known_error": "In our tests on 11 semiconductors with no atom heavier than tellurium, r²SCAN's split-off energies were typically 5% under the measured ones (in Carrier and Wei, arXiv:cond-mat/0403409), while its gaps are usually too narrow, and its spin splittings have had only one test against measurement (Sakano et al., arXiv:1205.3005)."}, "notes": ["The bands, and so the gap, were made self-consistent with spin–orbit coupling, with no atom moved.", "The crystal has an inversion, which with time reversal keeps every level twofold, so no band's spins are split.", "Coordinates of k are in the reciprocal axes of the conventional cell.", "The remaining notes are on the crystal's structure and ground state.", "r²SCAN puts Cu's and Ag's filled d levels too high, so such a compound's gap is typically 0.6 to 1.1 eV too narrow, and can close."], "values": {"r²SCAN_gap_without_the_coupling_eV": 1.14, "r²SCAN_gap_with_the_coupling_eV": 1.13, "valence_top_at": "zone-boundary point k = (0.5, 0.5, −0.5)", "conduction_bottom_at": "Γ", "valence_spin_splitting_meV": 0, "valence_spin_splitting_coefficient_α_eV_Å": 0, "conduction_spin_splitting_meV": 0, "conduction_spin_splitting_coefficient_α_eV_Å": 0}, "structure": {"cell": {"a": 6.865, "b": 6.967, "c": 13.838, "beta": 117.86}, "sites": [["Ag", "4e", 0.013, 0.1344, 0.3654], ["Ag", "4e", 0.266, 0.5412, 0.7605], ["Si", "4e", 0.341, 0.6551, 0.4993], ["Se", "4e", 0.0387, 0.7473, 0.8476], ["Se", "4e", 0.3448, 0.1772, 0.0239], ["Se", "4e", 0.3874, 0.6964, 0.1523]], "relaxed_in": "r²SCAN", "starting_structure": "a guess, made by putting other elements into another crystal's structure, and relaxing or resizing it with learned potentials"}, "ground_state": {"method": "r²SCAN", "program": "dft", "energy_above_hull_meV_per_atom": 18, "magnetic_order": "none"}, "notes_on_the_results": {"notes": ["Without the coupling, neither edge is a threefold level that lies clear of the other bands, so no split-off energy is given.", "The remaining notes are on the crystal's structure and ground state.", "An estimate puts this formula's other structure higher. It rests on a stored DFT result in the DFT code's r²SCAN+rVV10, shifted by a fit to the scale of the DFT code's r²SCAN. Only the shift depends on a structure that a learned potential relaxed."]}, "run_times": {"this_property": ["r²SCAN+SOC single point with band energies (24 atoms, 18 k-points, with a search for the band edges over many further k-points): 46 s on 16 vCPUs (AMD EPYC)."]}}